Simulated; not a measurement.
{"film": "amorphous InGaZnO₄ of low density (4.75 g/cm³)", "defect": "an oxygen vacancy", "method": "Plane-wave PAW DFT in VASP 6.6.1, with the potentials In_d, Ga_d_GW, Zn, O and H, at 450 eV, in a periodic amorphous cell of about 72 metal atoms, made self-consistent at the one k-point (¼, ¼, ¼). Each run begins with a rough one in PBEsol, which in a charged cell gives a BRMIX warning, as it starts from neutral atoms. Every run is a single point at a structure that r²SCAN relaxed in our DFT code, in a cell that a learned potential had quenched. A defect's structure is a minimum from a search about one site. It needn't be the lowest there, nor its charge the stable one. The cell has one defect for about 100 O, and a uniform background cancels any charge. Its O are matched to the perfect film's by the least movement, which also names any vacant site, and a distance from the defect is from the nearest of that site and its H. r²SCAN and LAK are meta-GGAs, and HSE06 is a screened hybrid. A hyperfine coupling, as ESR or ENDOR sees it, is between the cell's one unpaired electron and a nucleus, with the atoms at rest, scalar relativity and no spin–orbit coupling. It has an isotropic (Fermi contact) part and a dipolar one, and its principal values include both. The core's polarisation is included for O, and left out for the metals. The nuclear g-factors are 5.586 for ¹H, −0.758 for ¹⁷O, 1.231 for ¹¹⁵In, 1.344 for ⁶⁹Ga and 0.350 for ⁶⁷Zn, from PySCF's table. An atom's spin is that within its own sphere, so the atoms' spins add up to less than one, and H's small sphere holds only about 37% of a neutral H atom's. The spread is the share of the atoms over which the spin lies, by the participation ratio of their spins' sizes. The pattern's standard deviation is that in field of all the ESR lines together, resolved splittings included, from the couplings of all the cell's In, Ga and H, taken as those isotopes, over all directions, at a g of 2 and in a much greater field. It isn't one line's width, and where one nucleus gives most of it, ESR may see separate lines. In, Ga and Zn count as bonded to O within 2.65, 2.35 and 2.5 Å, and to H within 2.45, 2.2 and 2.25, and H to O within 1.3.", "film's_making": "The film is modelled by 8 cubic, periodic and stoichiometric cells of 168 atoms, with no surface and no hydrogen of their own. A learned potential cooled each from a melt, at 10 K/ps from 1,900 to 700 K, in a swollen box that it then released, which left it less dense, with wider voids. r²SCAN relaxed the cells to zero pressure, though a cube keeps a shear stress of about 1 GPa, and aged them: it put a vacancy (neutral, and +2) or a proton at each O, or a hydride beside each metal atom, relaxed, undid that and relaxed again, and kept any form that was over 0.04 eV lower with no O–O or metal–metal bond. A wider search can still find lower ones. A sputtered or ALD film isn't made so, and its structure may differ.", "known_errors": "Such a form is almost never the stable one, and many sites have none. Of about 2,100, 99% lay over the mean of the two neighbouring charges in HSE06, and a neutral H atom by 1.7 to 3.2 eV. In eight small radicals in r²SCAN, each element's largest principal values were on average within 3% of those of PySCF with all electrons. In another, whose spin lies in a p orbital of O, r²SCAN's isotropic part there was 50% too large, and HSE06's 4%. At a Zn with spin in its d shell, the core's term that is left out can exceed the isotropic coupling. In six defects' cells in r²SCAN, four k-points moved the largest isotropic coupling by at most 3%, though in three the gap closed, so a larger cell, which wasn't tried, might not hold the electron so. LAK's and HSE06's values are at r²SCAN's structure, and would differ at their own. No second code has repeated a film.", "lab_check": "Against the largest principal values at ten nuclei, of interstitial Zn in ZnSe, H in CaF₂, muonium in MgO and the radicals ZnH, GaO and InO, HSE06's median miss was 5%, with eight within 30%, which passes our bars of 15% and three quarters. r²SCAN's was 5%, and LAK's 6%. But the only Ga and In among them, in GaO and InO, were 46 and 68% too small in HSE06, 30 and 44% in r²SCAN, and 10 and 12% in LAK. We found no measured coupling of a vacancy, or in a film.", "series": "Hyperfine couplings: oxygen vacancies in amorphous InGaZnO₄ of low density (4.75 g/cm³)", "cell": {"name": "cell 3, site 135", "atoms_with_no_defect": "In24 Ga24 Zn24 O96", "side_Å": 13.65, "film's_density_g/cm³": 4.75}, "charge": "+1", "metals_about_the_vacant_site_in_the_perfect_film": "In2Ga", "atoms_within_4_Å_of_the_defect_or_described_below,_by_their_numbers_in_this_cell,_xyz_in_Å": "the vacant site: 0.00 0.00 0.00; Ga 45: 0.36 -0.27 1.79; In 16: 1.31 1.62 -0.07; O 82: 0.38 1.76 -2.01; O 117: 2.22 -0.02 1.78; O 146: -0.23 -1.92 2.25; O 137: -0.63 0.86 2.79; O 128: 1.14 -2.84 -0.20; Zn 56: -0.65 -3.11 0.77; O 159: 0.60 3.12 1.08; O 122: 3.22 1.25 -0.58; In 0: 0.20 -2.87 -2.01; O 152: -1.56 -3.06 -0.88; In 15: 0.72 0.47 -3.64; O 103: 0.08 -1.45 -3.45; In 5: 3.75 -0.66 0.35; O 124: 3.32 -1.31 -1.61; In 19: -1.01 2.88 2.55; Zn 58: 2.73 0.18 3.63; Zn 53: -1.76 0.52 4.34", "electrons": "one more than O²⁻, OH⁻, H⁻ and H₂ need", "spin's_spread": {"r²SCAN": 0.048, "LAK": 0.049, "HSE06": 0.043}, "atom_with_the_most_spin_in_its_sphere": {"r²SCAN": "Ga 45", "LAK": "Ga 45", "HSE06": "Ga 45"}, "nuclei,_which_are_any_H_and_the_atoms_with_the_most_spin_or_contact_density": [{"nucleus": "⁶⁹Ga of atom 45", "neighbours": "O at 1.81, 1.82 and 1.87 Å; nearest metal In at 2.81 Å", "from_the_defect_Å": 1.85, "in_the_perfect_film": "O at 1.82, 1.82, 1.84 and 1.87 Å; nearest metal Ga at 3.04 Å", "moved_from_there_Å": 0.09, "spin_in_s,_p_and_d": {"r²SCAN": "0.053 0.075 0.013", "LAK": "0.053 0.074 0.012", "HSE06": "0.054 0.078 0.015"}, "isotropic_coupling_MHz": {"r²SCAN": 1013, "LAK": 1015, "HSE06": 1015}, "principal_values_MHz": {"r²SCAN": [959, 961, 1121], "LAK": [957, 958, 1129], "HSE06": [958, 960, 1125]}}, {"nucleus": "¹¹⁵In of atom 16", "neighbours": "O at 2.01, 2.02, 2.16 and 2.63 Å; nearest metal Ga at 2.81 Å", "from_the_defect_Å": 2.08, "in_the_perfect_film": "O at 2.02, 2.02, 2.10 and 2.12 Å; nearest metal Ga at 3.06 Å", "moved_from_there_Å": 0.28, "spin_in_s,_p_and_d": {"r²SCAN": "0.043 0.055 0.013", "LAK": "0.042 0.061 0.011", "HSE06": "0.052 0.060 0.014"}, "isotropic_coupling_MHz": {"r²SCAN": 1276, "LAK": 1250, "HSE06": 1424}, "principal_values_MHz": {"r²SCAN": [1207, 1212, 1409], "LAK": [1178, 1182, 1391], "HSE06": [1348, 1350, 1573]}}, {"nucleus": "¹⁷O of atom 117", "neighbours_(and_how_many_O_each_metal_has)": "Ga at 1.87 Å (3 O), Zn at 1.93 Å (4 O), In at 2.19 Å (5 O), In at 2.63 Å (4 O)", "from_the_defect_Å": 2.85, "in_the_perfect_film": "Ga at 1.87 Å (4 O), Zn at 1.89 Å (4 O), In at 2.14 Å (5 O)", "moved_from_there_Å": 0.13, "spin_in_s,_p_and_d": {"r²SCAN": "0.010 0.087 0.000", "LAK": "0.010 0.088 0.000", "HSE06": "0.011 0.087 0.000"}, "isotropic_coupling_MHz": {"r²SCAN": -93, "LAK": -95, "HSE06": -97}, "principal_values_MHz": {"r²SCAN": [-75, -76, -128], "LAK": [-79, -80, -128], "HSE06": [-79, -80, -133]}}, {"nucleus": "¹⁷O of atom 159", "neighbours_(and_how_many_O_each_metal_has)": "Zn at 1.93 Å (4 O), In at 2.02 Å (4 O), In at 2.19 Å (5 O)", "from_the_defect_Å": 3.36, "in_the_perfect_film": "Zn at 1.93 Å (4 O), In at 2.02 Å (4 O), In at 2.18 Å (5 O)", "moved_from_there_Å": 0.15, "spin_in_s,_p_and_d": {"r²SCAN": "0.003 0.063 0.000", "LAK": "0.003 0.063 0.000", "HSE06": "0.004 0.062 0.000"}, "isotropic_coupling_MHz": {"r²SCAN": -26.9, "LAK": -28.5, "HSE06": -26.4}, "principal_values_MHz": {"r²SCAN": [-14.4, -14.7, -51.6], "LAK": [-16.8, -17.3, -51.5], "HSE06": [-13.9, -14.2, -51.1]}}, {"nucleus": "⁶⁷Zn of atom 58", "neighbours": "O at 1.91, 1.93, 2.00 and 2.02 Å; nearest metal Ga at 2.75 Å", "from_the_defect_Å": 4.55, "in_the_perfect_film": "O at 1.89, 1.93, 1.98 and 2.06 Å; nearest metal Ga at 2.73 Å", "moved_from_there_Å": 0.05, "spin_in_s,_p_and_d": {"r²SCAN": "0.004 0.004 0.004", "LAK": "0.004 0.004 0.004", "HSE06": "0.004 0.004 0.003"}, "isotropic_coupling_MHz": {"r²SCAN": 17.5, "LAK": 16.5, "HSE06": 16.0}, "principal_values_MHz": {"r²SCAN": [15.7, 17.2, 19.6], "LAK": [14.8, 16.2, 18.6], "HSE06": [14.6, 15.5, 18.0]}}, {"nucleus": "⁶⁷Zn of atom 53", "neighbours": "O at 1.89, 1.94, 1.96 and 2.07 Å; nearest metal In at 3.05 Å", "from_the_defect_Å": 4.71, "in_the_perfect_film": "O at 1.89, 1.92, 1.95 and 2.08 Å; nearest metal In at 3.05 Å", "moved_from_there_Å": 0.07, "spin_in_s,_p_and_d": {"r²SCAN": "0.003 0.002 0.002", "LAK": "0.003 0.002 0.002", "HSE06": "0.002 0.002 0.001"}, "isotropic_coupling_MHz": {"r²SCAN": 12.3, "LAK": 11.4, "HSE06": 10.6}, "principal_values_MHz": {"r²SCAN": [11.4, 11.6, 13.7], "LAK": [10.6, 10.8, 12.9], "HSE06": [9.9, 10.0, 11.9]}}], "ESR_pattern's_standard_deviation_mT": {"whole": {"r²SCAN": 137.5, "LAK": 135.0, "HSE06": 152.1}, "without_the_nucleus_that_adds_most": {"r²SCAN": 40.9, "LAK": 40.9, "HSE06": 40.8}}, "run_times": ["r²SCAN single point with spin, and hyperfine couplings, in VASP (167 atoms): 2,889 s on 16 vCPUs (AMD EPYC).", "LAK single point with spin, and hyperfine couplings, in VASP (167 atoms): 2,862 s on 16 vCPUs (Intel Xeon).", "HSE06 single point with spin, and hyperfine couplings, in VASP (167 atoms): 2,397 s on 32 vCPUs (Intel Xeon)."]}